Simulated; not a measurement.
{"formula": "Cu6Sn5", "space_group": "C2/c", "property": "relaxed structure and ground state", "method": {"name": "rVV10", "program": "VASP 6.6.1", "in_general": "The crystal is relaxed with density functional theory in VASP, a plane-wave PAW code, using rVV10, a nonlocal van der Waals functional, with spin. DFT starts from a learned potential's guess (PET-MAD or PET-OMat) where that lies near the starting structure, and from the starting structure too where the guess goes far. A few collinear magnetic orders are tried wherever a moment survives, and the relaxation keeps the starting symmetry unless such an order lowers it. All this is at 0 K, for perfectly ordered crystals, without zero-point energy, spin–orbit coupling or a Hubbard U. VASP gives the energies, forces and stresses, and our own optimiser moves the atoms and the cell, with the stress corrected for the finite cutoff."}, "values": {"volume_Å3_per_atom": 18.88, "density_g_per_cm3": 7.8, "formation_energy_eV_per_atom": 0.006, "band_gap_eV": 0.0, "magnetic_order": "none"}, "structure": {"cell": {"a": 11.222, "b": 7.442, "c": 10.058, "beta": 98.58}, "sites": [["Cu", "4a", 0, 0, 0], ["Cu", "4e", 0, 0.1599, 0.25], ["Cu", "8f", 0.1018, 0.4711, 0.2043], ["Cu", "8f", 0.1934, 0.0058, 0.8903], ["Sn", "4e", 0, 0.7993, 0.25], ["Sn", "8f", 0.1077, 0.3372, 0.4718], ["Sn", "8f", 0.2132, 0.1533, 0.1429]], "relaxed_in": "rVV10", "starting_structure": "a measured one from the Crystallography Open Database", "before_relaxation": {"space_group": "C2/c", "cell": {"a": 11.036, "b": 7.288, "c": 9.841, "beta": 98.81}, "sites": [["Cu", "4a", 0, 0, 0], ["Cu", "4e", 0, 0.1667, 0.25], ["Cu", "8f", 0.1, 0.4862, 0.2], ["Cu", "8f", 0.1959, 0.0069, 0.8917], ["Sn", "4e", 0, 0.8057, 0.25], ["Sn", "8f", 0.1083, 0.3472, 0.4666], ["Sn", "8f", 0.2116, 0.1667, 0.1442]]}}, "measured": ["Measured at an unlisted temperature: a = 11.036 Å, b = 7.288 Å, c = 9.841 Å and β = 98.81° (Larsson et al., Acta Crystallographica B, 1994; COD 2101211). The relaxed volume is 6.2% larger. In the measured cell, the relaxed fractional coordinates put every atom within 0.12 Å of its measured place."], "notes_on_the_results": {"notes": ["Relaxed Cu₆Sn₅: space group C2/c, 22 atoms in the primitive cell, 18.88 Å³ per atom, 7.80 g/cm³", "Neighbours: Cu1 has 4 Cu (2 at 2.58 and 2 at 2.78 Å) and 6 Sn (2 at 2.82, 2 at 2.84 and 2 at 2.92 Å). Cu2 has 6 Cu (2 at 2.65, 2 at 2.70 and 2 at 2.78 Å) and 5 Sn (1 at 2.68, 2 at 2.72 and 2 at 2.77 Å). Cu3 and Cu4 have 3 Cu at 2.58 to 2.70 Å and 6 Sn at 2.75 to 2.90 Å. Sn1 and Sn2 have 7 Cu at 2.68 to 2.92 Å and 4 Sn at 3.37 to 3.53 Å. Sn3 has 7 Cu at 2.75 to 2.84 Å and 3 Sn (1 at 3.41 and 2 at 3.42 Å).", "Formation energy: 0.006 eV per atom, from fcc Cu (space group Fm-3m) and grey Sn (space group Fd-3m).", "Magnetism: no moments. No lower state came from starting with parallel spins.", "Band gap (rVV10): none, so it is a metal. The density of states at the Fermi level, averaged over about 0.1 eV, is 0.34 per eV per atom."]}, "run_times": {"this_calculation": ["The learned potential PET-MAD, first guess at the structure, which DFT may not use (22 atoms): 21 s on 4 vCPUs (Intel Xeon).", "VASP, rVV10 single point, 4 runs (22 atoms): from 2.3 min (16 k-points, spin-polarised, light settings) to 9.9 min (120 k-points) on 32 vCPUs, summing to 23 min.", "The learned potential PET-OMat, finite-difference Hessian to precondition DFT's relaxation, 2 runs (22 atoms): 11 to 12 s each on 4 vCPUs (AMD EPYC).", "VASP, rVV10 relaxation, 2 runs (22 atoms): 10 min (48 k-points, 4 steps) and 18 min (120 k-points, 3 steps) on 32 vCPUs (Intel Xeon).", "VASP, rVV10 single point with band energies (22 atoms, 120 k-points, bands at 86 k-points): 17 min on 32 vCPUs (AMD EPYC).", "Together these used 37 vCPU-hours."]}}